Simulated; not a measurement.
{"formula": "RbKCuF4", "space_group": "Cmcm", "property": "magnetic ground state among collinear orders", "method": {"name": "r²SCAN+U (U = 3 eV on Cu)", "program": "dft", "known_error": "It can choose the wrong order, or give one to a crystal that really has none, and on three antiferromagnets of divalent Cu in our tests, r²SCAN with a U made the strongest coupling 1.3 to 1.9 times the measured one. Its competing phases and elements may have used any of our builds. Put on one zero, their energies agreed within 0.13 meV per atom in nine of ten, but about one magnetic run in fifty ended in another state."}, "notes": ["The moments are spins alone, and a site's is that within a sphere whose radius is about 0.4 of its atom's shortest bond.", "A label such as F1 counts that element's sites, in the structure's order.", "In our tests on five chlorides and bromides, the gap in r²SCAN with a U was up to 1.5 eV too narrow. We have tested no fluoride, whose gap may be several eV too narrow."], "caution": "Some of these results are doubtful; see the notes after them.", "values": {"magnetic_order": "antiferromagnetic", "kind_of_order_is_decided_in_this_method": true, "net_moment_μB_per_formula_unit": 0.0, "site_moments_μB": {"Cu": [0.8, -0.8], "F1": [0.05, -0.05], "F2": [0.05, -0.05]}, "list_of_orders": [{"order": "the ground state's order (spins opposed in all of the Cu–Cu pairs at 4.18 Å, none at 5.91 Å and all at 7.06 Å)", "energy_meV_per_magnetic_atom": -4.7}, {"order": "spins opposed in all of the Cu–Cu pairs at 4.18 Å, none at 5.91 Å and none at 7.06 Å", "energy_meV_per_magnetic_atom": -4.7}, {"order": "spins opposed in half of the Cu–Cu pairs at 4.18 Å, all at 5.91 Å and half at 7.06 Å", "energy_meV_per_magnetic_atom": -3.4}, {"order": "spins opposed in half of the Cu–Cu pairs at 4.18 Å, half at 5.91 Å and half at 7.06 Å", "energy_meV_per_magnetic_atom": -2.9}, {"order": "parallel spins", "energy_meV_per_magnetic_atom": 0}]}, "structure": {"cell": {"a": 5.905, "b": 12.952, "c": 5.907}, "sites": [["Rb", "4c", 0, 0.104, 0.25], ["K", "4c", 0, 0.3867, 0.25], ["Cu", "4c", 0, 0.7474, 0.25], ["F", "4c", 0, 0.5994, 0.25], ["F", "4c", 0, 0.894, 0.25], ["F", "8d", 0.25, 0.25, 0]], "relaxed_in": "r²SCAN+U (U = 3 eV on Cu)", "starting_structure": "a calculated one from the Alexandria database"}, "ground_state": {"method": "r²SCAN+U", "program": "dft", "energy_above_hull_meV_per_atom": 16}, "notes_on_the_results": {"notes": ["By their coarse meshes of k-points, the list's energies can be several meV off.", "Spins are opposed in all of the Cu–Cu pairs at 4.18 Å and in none at 5.91 Å. The spins form alternating (001) layers, 3.0 Å apart. The pairs that F bridges at over 140° are Cu–F–Cu at 4.18 Å (180°), all opposed.", "This is the lowest state found from ten collinear starts. The list's distances and energies, per Cu, are from rougher runs with fewer k-points, on the structure relaxed from parallel spins. With the full k-points, and relaxed only where that promised a gain, this state lies 4.7 meV per Cu below parallel spins. Relaxing this order promised next to no gain, so its structure is the one to which the parallel start relaxed. The list leaves out further states, from −2.9 up.", "The electrons with a U may settle in several states, and this is the lowest that a search found in this cell."]}}